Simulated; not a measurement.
{"material": "amorphous Hf₀.₆P₀.₄O₁.₆N₀.₄ on 4H-SiC", "family": "amorphous insulators on GaN and silicon carbide", "design": {"channel": "4H-SiC", "host": "Hf", "guest": "P", "share": 0.4, "nitrogen": 0.2}, "what": "one periodic stack of amorphous Hf₀.₆P₀.₄O₁.₆N₀.₄ and 4H-SiC(0001), with two interfaces", "formula": "Hf21C120H24N16O65P14Si120", "method": "Quenched from the melt with the learned potential PET-MAD, and partly relaxed in r²SCAN with the channel's inner planes held. The barriers use this stack's line-up, HSE06 edges for the channel, and dielectric-dependent PBE0 edges for the vibrating glass. The channel is two mirrored halves, whose backs are capped with hydrogen and face each other across a gap.", "check_against_measurements": {"summary": "Barriers for holes were compared with 18 photoemission values from three groups, mostly of simple oxides on GaN. A change of insulator within one group's values was 0.63 eV off, against 1.03 eV for predicting no change, but among the metal oxides alone it was hardly better than predicting no change. Barriers for electrons failed the same check (1.6 eV off, no better than no change), and oxynitrides, the interface's own dipole and the other properties are unchecked.", "properties": {"barrier for holes": {"bar": "missed, with an error in a change of 0.63 eV, where 0.5 was allowed and predicting no change gives 1.03", "least_change_taken_as_resolved": "0.65 eV"}}, "failed": {"barrier for electrons": "an error in a change of 1.63 eV, against a bar of 0.50 and 1.60 for predicting no change"}}, "known_limit": "Against 12 measured cases on GaN and SiC, ten of this method's conduction edges were within about 0.8 eV, as often high as low. MgO's was about 3 eV too low, and that of an oxide of Al and Ti 1.5 eV too high. So a change in the barrier for electrons between insulators was no better than predicting none.", "caveats": ["By our own rule, a cell is partly crystallised if its cations' strongest Bragg peak is over half a perfect crystal's. Glassy ones have 0.15 to 0.4 of it, and some lie between.", "The hybrid's gaps of these glasses can miss those of real films by about 2 eV either way. Silica's is 9.9 eV against a measured 8.9 (Afanas'ev and Stesmans, 2000), and MgO's barriers on GaN are 2.3 eV for holes and 0.1 for electrons, against a measured 1.2 and 2.8 (Supardan and colleagues, 2019)."], "against_photoemission": "This very pair wasn't compared. In the check's HfO₂ on 4H-SiC, the insulator's conduction edge over the channel's valence edge is 0.23 eV above one group's measured value, and the barrier for holes is 0.57 eV above one group's measured value. Nitrogen moves the valence edge, and this design may miss by another amount.", "quench_ps": 13.8, "partly_crystallised": false, "strongest_bragg_peak_of_the_cations": 0.225, "barriers_ev": {"electrons": 1.679, "holes": 1.415}, "r2scan_gap_at_one_k_point_ev": 1.046, "largest_force_left_ev_angstrom": 0.093, "structure_from_learned_potential": {"lattice_angstrom": [[9.228, 5.328, 0.0], [-9.228, 5.328, 0.0], [0.0, 0.0, 45.194]], "sites_fractional": [["Si", 0.0019, 0.5, 0.6052], ["Si", 0.1631, 0.8276, 0.608], ["Si", 0.0022, 0.9998, 0.6095], ["Si", 0.1691, 0.3368, 0.6035], ["Si", 0.3377, 0.6649, 0.6092], ["Si", 0.3252, 0.1634, 0.6054], ["Si", 0.5003, 0.4983, 0.6067], ["Si", 0.6678, 0.8367, 0.6077], ["Si", 0.4946, 0.002, 0.6059], ["Si", 0.6612, 0.3246, 0.6044], ["Si", 0.8301, 0.6635, 0.6065], ["Si", 0.8395, 0.1774, 0.6076], ["C", 0.17, 0.6656, 0.5934], ["C", 0.327, 0.9973, 0.5923], ["C", 0.1621, 0.1646, 0.5919], ["C", 0.3382, 0.5034, 0.5919], ["C", 0.499, 0.8348, 0.5937], ["C", 0.4965, 0.3296, 0.5923], ["C", 0.666, 0.668, 0.593], ["C", 0.8366, 0.0048, 0.5952], ["C", 0.6672, 0.1634, 0.592], ["C", 0.8302, 0.496, 0.5928], ["C", 0.9979, 0.831, 0.5936], ["C", 0.0008, 0.3353, 0.591], ["Si", 0.168, 0.6667, 0.5513], ["Si", 0.3316, 0.9991, 0.5507], ["Si", 0.1653, 0.1653, 0.5505], ["Si", 0.3348, 0.5016, 0.5506], ["Si", 0.4994, 0.8331, 0.5514], ["Si", 0.4989, 0.3326, 0.5505], ["Si", 0.6663, 0.6672, 0.5511], ["Si", 0.8344, 0.0013, 0.5519], ["Si", 0.6671, 0.1657, 0.5504], ["Si", 0.8328, 0.4995, 0.5507], ["Si", 0.9997, 0.8334, 0.5514], ["Si", 0.9996, 0.3334, 0.55], ["C", 0.1667, 0.5, 0.5369], ["C", 0.3333, 0.8333, 0.5369], ["C", 0.1667, 1.0, 0.5369], ["C", 0.3333, 0.3333, 0.5369], ["C", 0.5, 0.6667, 0.5369], ["C", 0.5, 0.1667, 0.5369], ["C", 0.6667, 0.5, 0.5369], ["C", 0.8333, 0.8333, 0.5369], ["C", 0.6667, 1.0, 0.5369], ["C", 0.8333, 0.3333, 0.5369], ["C", 0.0, 0.6667, 0.5369], ["C", 0.0, 0.1667, 0.5369], ["Si", 0.1667, 0.5, 0.4949], ["Si", 0.3333, 0.8333, 0.4949], ["Si", 0.1667, 1.0, 0.4949], ["Si", 0.3333, 0.3333, 0.4949], ["Si", 0.5, 0.6667, 0.4949], ["Si", 0.5, 0.1667, 0.4949], ["Si", 0.6667, 0.5, 0.4949], ["Si", 0.8333, 0.8333, 0.4949], ["Si", 0.6667, 1.0, 0.4949], ["Si", 0.8333, 0.3333, 0.4949], ["Si", 0.0, 0.6667, 0.4949], ["Si", 0.0, 0.1667, 0.4949], ["C", 0.1667, 0.6667, 0.481], ["C", 0.3333, 0.0, 0.481], ["C", 0.1667, 0.1667, 0.481], ["C", 0.3333, 0.5, 0.481], ["C", 0.5, 0.8333, 0.481], ["C", 0.5, 0.3333, 0.481], ["C", 0.6667, 0.6667, 0.481], ["C", 0.8333, 0.0, 0.481], ["C", 0.6667, 0.1667, 0.481], ["C", 0.8333, 0.5, 0.481], ["C", 0.0, 0.8333, 0.481], ["C", 0.0, 0.3333, 0.481], ["Si", 0.1667, 0.6667, 0.4392], ["Si", 0.3333, 0.0, 0.4392], ["Si", 0.1667, 0.1667, 0.4392], ["Si", 0.3333, 0.5, 0.4392], ["Si", 0.5, 0.8333, 0.4392], ["Si", 0.5, 0.3333, 0.4392], ["Si", 0.6667, 0.6667, 0.4392], ["Si", 0.8333, 0.0, 0.4392], ["Si", 0.6667, 0.1667, 0.4392], ["Si", 0.8333, 0.5, 0.4392], ["Si", 0.0, 0.8333, 0.4392], ["Si", 0.0, 0.3333, 0.4392], ["C", 1.0, 0.5, 0.4254], ["C", 0.1667, 0.8333, 0.4254], ["C", 0.0, 0.0, 0.4254], ["C", 0.1667, 0.3333, 0.4254], ["C", 0.3333, 0.6667, 0.4254], ["C", 0.3333, 0.1667, 0.4254], ["C", 0.5, 0.5, 0.4254], ["C", 0.6667, 0.8333, 0.4254], ["C", 0.5, 1.0, 0.4254], ["C", 0.6667, 0.3333, 0.4254], ["C", 0.8333, 0.6667, 0.4254], ["C", 0.8333, 0.1667, 0.4254], ["Si", 1.0, 0.5, 0.3835], ["Si", 0.1667, 0.8333, 0.3835], ["Si", 0.0, 0.0, 0.3835], ["Si", 0.1667, 0.3333, 0.3835], ["Si", 0.3333, 0.6667, 0.3835], ["Si", 0.3333, 0.1667, 0.3835], ["Si", 0.5, 0.5, 0.3835], ["Si", 0.6667, 0.8333, 0.3835], ["Si", 0.5, 1.0, 0.3835], ["Si", 0.6667, 0.3333, 0.3835], ["Si", 0.8333, 0.6667, 0.3835], ["Si", 0.8333, 0.1667, 0.3835], ["C", 0.1667, 0.6667, 0.3696], ["C", 0.3333, 0.0, 0.3696], ["C", 0.1667, 0.1667, 0.3696], ["C", 0.3333, 0.5, 0.3696], ["C", 0.5, 0.8333, 0.3696], ["C", 0.5, 0.3333, 0.3696], ["C", 0.6667, 0.6667, 0.3696], ["C", 0.8333, 0.0, 0.3696], ["C", 0.6667, 0.1667, 0.3696], ["C", 0.8333, 0.5, 0.3696], ["C", 0.0, 0.8333, 0.3696], ["C", 0.0, 0.3333, 0.3696], ["H", 0.1667, 0.6667, 0.3459], ["H", 0.3333, 0.0, 0.3459], ["H", 0.1667, 0.1667, 0.3459], ["H", 0.3333, 0.5, 0.3459], ["H", 0.5, 0.8333, 0.3459], ["H", 0.5, 0.3333, 0.3459], ["H", 0.6667, 0.6667, 0.3459], ["H", 0.8333, 0.0, 0.3459], ["H", 0.6667, 0.1667, 0.3459], ["H", 0.8333, 0.5, 0.3459], ["H", 0.0, 0.8333, 0.3459], ["H", 0.0, 0.3333, 0.3459], ["Si", 0.9934, 0.5003, 0.9999], ["Si", 0.1668, 0.84, 0.9977], ["Si", 0.9958, 0.0084, 0.9979], ["Si", 0.1661, 0.3354, 0.0072], ["Si", 0.3331, 0.6706, 0.9976], ["Si", 0.3357, 0.1729, 0.0012], ["Si", 0.5029, 0.506, 0.9998], ["Si", 0.6714, 0.8418, 0.0017], ["Si", 0.4989, 0.0086, 0.9986], ["Si", 0.6662, 0.3399, 0.0011], ["Si", 0.831, 0.668, 0.9994], ["Si", 0.8283, 0.1667, 0.0031], ["C", 0.1653, 0.6697, 0.0115], ["C", 0.3315, 0.0025, 0.0137], ["C", 0.1657, 0.1683, 0.0139], ["C", 0.3333, 0.5045, 0.013], ["C", 0.4994, 0.8382, 0.0119], ["C", 0.5006, 0.3397, 0.0148], ["C", 0.6674, 0.6726, 0.0143], ["C", 0.8336, 0.0044, 0.0161], ["C", 0.6647, 0.1719, 0.0146], ["C", 0.8322, 0.5043, 0.0148], ["C", 0.9994, 0.8393, 0.0114], ["C", 0.9989, 0.3354, 0.014], ["Si", 0.1667, 0.6682, 0.0548], ["Si", 0.3329, 0.9998, 0.0555], ["Si", 0.1661, 0.1658, 0.0564], ["Si", 0.334, 0.5015, 0.0562], ["Si", 0.4995, 0.8344, 0.055], ["Si", 0.5008, 0.3347, 0.0561], ["Si", 0.6674, 0.6677, 0.0558], ["Si", 0.8333, 0.9998, 0.0567], ["Si", 0.6654, 0.1671, 0.0561], ["Si", 0.833, 0.5011, 0.056], ["Si", 0.9999, 0.8345, 0.0546], ["Si", 0.9995, 0.3337, 0.0567], ["C", 0.1667, 0.5, 0.0695], ["C", 0.3333, 0.8333, 0.0695], ["C", 0.1667, 1.0, 0.0695], ["C", 0.3333, 0.3333, 0.0695], ["C", 0.5, 0.6667, 0.0695], ["C", 0.5, 0.1667, 0.0695], ["C", 0.6667, 0.5, 0.0695], ["C", 0.8333, 0.8333, 0.0695], ["C", 0.6667, 1.0, 0.0695], ["C", 0.8333, 0.3333, 0.0695], ["C", 0.0, 0.6667, 0.0695], ["C", 0.0, 0.1667, 0.0695], ["Si", 0.1667, 0.5, 0.1114], ["Si", 0.3333, 0.8333, 0.1114], ["Si", 0.1667, 1.0, 0.1114], ["Si", 0.3333, 0.3333, 0.1114], ["Si", 0.5, 0.6667, 0.1114], ["Si", 0.5, 0.1667, 0.1114], ["Si", 0.6667, 0.5, 0.1114], ["Si", 0.8333, 0.8333, 0.1114], ["Si", 0.6667, 1.0, 0.1114], ["Si", 0.8333, 0.3333, 0.1114], ["Si", 0.0, 0.6667, 0.1114], ["Si", 0.0, 0.1667, 0.1114], ["C", 0.1667, 0.6667, 0.1254], ["C", 0.3333, 0.0, 0.1254], ["C", 0.1667, 0.1667, 0.1254], ["C", 0.3333, 0.5, 0.1254], ["C", 0.5, 0.8333, 0.1254], ["C", 0.5, 0.3333, 0.1254], ["C", 0.6667, 0.6667, 0.1254], ["C", 0.8333, 0.0, 0.1254], ["C", 0.6667, 0.1667, 0.1254], ["C", 0.8333, 0.5, 0.1254], ["C", 0.0, 0.8333, 0.1254], ["C", 0.0, 0.3333, 0.1254], ["Si", 0.1667, 0.6667, 0.1671], ["Si", 0.3333, 0.0, 0.1671], ["Si", 0.1667, 0.1667, 0.1671], ["Si", 0.3333, 0.5, 0.1671], ["Si", 0.5, 0.8333, 0.1671], ["Si", 0.5, 0.3333, 0.1671], ["Si", 0.6667, 0.6667, 0.1671], ["Si", 0.8333, 0.0, 0.1671], ["Si", 0.6667, 0.1667, 0.1671], ["Si", 0.8333, 0.5, 0.1671], ["Si", 0.0, 0.8333, 0.1671], ["Si", 0.0, 0.3333, 0.1671], ["C", 1.0, 0.5, 0.1809], ["C", 0.1667, 0.8333, 0.1809], ["C", 0.0, 0.0, 0.1809], ["C", 0.1667, 0.3333, 0.1809], ["C", 0.3333, 0.6667, 0.1809], ["C", 0.3333, 0.1667, 0.1809], ["C", 0.5, 0.5, 0.1809], ["C", 0.6667, 0.8333, 0.1809], ["C", 0.5, 1.0, 0.1809], ["C", 0.6667, 0.3333, 0.1809], ["C", 0.8333, 0.6667, 0.1809], ["C", 0.8333, 0.1667, 0.1809], ["Si", 1.0, 0.5, 0.2228], ["Si", 0.1667, 0.8333, 0.2228], ["Si", 0.0, 0.0, 0.2228], ["Si", 0.1667, 0.3333, 0.2228], ["Si", 0.3333, 0.6667, 0.2228], ["Si", 0.3333, 0.1667, 0.2228], ["Si", 0.5, 0.5, 0.2228], ["Si", 0.6667, 0.8333, 0.2228], ["Si", 0.5, 1.0, 0.2228], ["Si", 0.6667, 0.3333, 0.2228], ["Si", 0.8333, 0.6667, 0.2228], ["Si", 0.8333, 0.1667, 0.2228], ["C", 0.1667, 0.6667, 0.2368], ["C", 0.3333, 0.0, 0.2368], ["C", 0.1667, 0.1667, 0.2368], ["C", 0.3333, 0.5, 0.2368], ["C", 0.5, 0.8333, 0.2368], ["C", 0.5, 0.3333, 0.2368], ["C", 0.6667, 0.6667, 0.2368], ["C", 0.8333, 0.0, 0.2368], ["C", 0.6667, 0.1667, 0.2368], ["C", 0.8333, 0.5, 0.2368], ["C", 0.0, 0.8333, 0.2368], ["C", 0.0, 0.3333, 0.2368], ["H", 0.1667, 0.6667, 0.2605], ["H", 0.3333, 0.0, 0.2605], ["H", 0.1667, 0.1667, 0.2605], ["H", 0.3333, 0.5, 0.2605], ["H", 0.5, 0.8333, 0.2605], ["H", 0.5, 0.3333, 0.2605], ["H", 0.6667, 0.6667, 0.2605], ["H", 0.8333, 0.0, 0.2605], ["H", 0.6667, 0.1667, 0.2605], ["H", 0.8333, 0.5, 0.2605], ["H", 0.0, 0.8333, 0.2605], ["H", 0.0, 0.3333, 0.2605], ["Hf", 0.2667, 0.436, 0.6765], ["O", 0.3603, 0.6674, 0.646], ["O", 0.6668, 0.2653, 0.9102], ["O", 0.9563, 0.2019, 0.799], ["Hf", 0.6613, 0.6701, 0.9362], ["O", 0.386, 0.8287, 0.7504], ["O", 0.7859, 0.9058, 0.7586], ["Hf", 0.6521, 0.2127, 0.8671], ["Hf", 0.2116, 0.6852, 0.7278], ["O", 0.5405, 0.127, 0.8131], ["O", 0.3455, 0.1863, 0.966], ["O", 0.1893, 0.2182, 0.6845], ["O", 0.8558, 0.2248, 0.644], ["O", 0.077, 0.7235, 0.6981], ["O", 0.7982, 0.185, 0.8435], ["N", 0.1667, 0.1481, 0.8705], ["P", 0.9254, 0.3681, 0.6649], ["O", 0.5533, 0.9805, 0.8773], ["O", 0.5292, 0.5996, 0.7509], ["O", 0.8115, 0.1458, 0.967], ["O", 0.1115, 0.614, 0.8725], ["O", 0.6678, 0.8461, 0.6438], ["O", 0.3044, 0.1596, 0.6419], ["N", 0.1478, 0.8045, 0.6451], ["O", 0.2768, 0.5705, 0.7096], ["O", 0.0871, 0.3708, 0.8672], ["Hf", 0.9952, 0.9089, 0.8784], ["O", 0.9597, 0.4691, 0.9654], ["P", 0.9777, 0.7317, 0.7722], ["O", 0.1656, 0.5045, 0.7651], ["O", 0.0797, 0.9137, 0.8287], ["O", 0.7584, 0.6321, 0.6957], ["O", 0.6839, 0.527, 0.9108], ["P", 0.2041, 0.8503, 0.677], ["Hf", 0.7125, 0.4635, 0.7727], ["O", 0.7782, 0.3265, 0.7764], ["Hf", 0.1463, 0.2925, 0.7729], ["O", 0.6602, 0.3412, 0.9643], ["P", 0.102, 0.4845, 0.8904], ["O", 0.1774, 0.8547, 0.9609], ["O", 0.177, 0.3529, 0.6383], ["Hf", 0.6714, 0.5609, 0.867], ["N", 0.4834, 0.0147, 0.6436], ["Hf", 0.9301, 0.7867, 0.6773], ["N", 0.5164, 0.727, 0.9168], ["O", 0.4267, 0.3639, 0.8576], ["O", 0.325, 0.3501, 0.7492], ["Hf", 0.9441, 0.5751, 0.8422], ["O", 0.7031, 0.8679, 0.9646], ["O", 0.6202, 0.7129, 0.8586], ["Hf", 0.6746, 0.8794, 0.8847], ["Hf", 0.7496, 0.1595, 0.8002], ["Hf", 0.0322, 0.1961, 0.8435], ["N", 0.4127, 0.1304, 0.8638], ["Hf", 0.4919, 0.1877, 0.9389], ["O", 0.8638, 0.6495, 0.7489], ["P", 0.3345, 0.2215, 0.8777], ["O", 0.7942, 0.0412, 0.9195], ["O", 0.0031, 0.494, 0.6416], ["N", 0.98, 0.0363, 0.9613], ["N", 0.015, 0.9048, 0.7736], ["O", 0.6445, 0.0904, 0.6841], ["Hf", 0.3974, 0.9066, 0.7953], ["O", 0.948, 0.4089, 0.9048], ["Hf", 0.5269, 0.8649, 0.6694], ["P", 0.4675, 0.4536, 0.7327], ["O", 0.5757, 0.398, 0.7393], ["P", 0.5705, 0.1542, 0.665], ["O", 0.3347, 0.6623, 0.9616], ["O", 0.4983, 0.0317, 0.963], ["O", 0.2289, 0.4278, 0.8104], ["O", 0.8127, 0.6486, 0.9636], ["N", 0.4551, 0.461, 0.6986], ["P", 0.1346, 0.0026, 0.801], ["O", 0.0258, 0.1225, 0.7464], ["N", 0.1928, 0.9865, 0.6878], ["O", 0.331, 0.8386, 0.6917], ["O", 0.3603, 0.6923, 0.7983], ["O", 0.555, 0.4102, 0.801], ["N", 0.2307, 0.525, 0.9125], ["O", 0.816, 0.8233, 0.9076], ["O", 0.5912, 0.8358, 0.7083], ["P", 0.8368, 0.0288, 0.9505], ["O", 0.5111, 0.526, 0.9645], ["P", 0.9363, 0.9588, 0.7461], ["O", 0.3849, 0.2547, 0.91], ["Hf", 0.8382, 0.4712, 0.9319], ["O", 0.2866, 0.0237, 0.791], ["N", 0.8894, 0.7018, 0.8628], ["P", 0.2131, 0.5546, 0.7984], ["O", 0.0404, 0.3717, 0.6851], ["O", 0.6419, 0.2973, 0.641], ["N", 0.0192, 0.9958, 0.648], ["O", 0.8184, 0.3941, 0.6817], ["O", 0.5027, 0.4855, 0.6427], ["Hf", 0.4199, 0.2296, 0.8196], ["Hf", 0.5689, 0.8038, 0.7494], ["O", 0.8949, 0.6417, 0.8001], ["P", 0.174, 0.0938, 0.6653], ["N", 0.1828, 0.1695, 0.8061], ["Hf", 0.6258, 0.4575, 0.674], ["O", 0.0918, 0.5613, 0.8138], ["O", 0.8817, 0.0045, 0.8609], ["O", 0.9349, 0.8988, 0.7164], ["N", 0.1738, 0.9216, 0.9026], ["O", 0.015, 0.6695, 0.925], ["N", 0.3087, 0.8006, 0.918], ["N", 0.735, 0.4152, 0.8492], ["O", 0.606, 0.9568, 0.7856], ["Hf", 0.3351, 0.9067, 0.8746], ["O", 0.5119, 0.2282, 0.685], ["P", 0.3517, 0.6754, 0.9257], ["P", 0.1622, 0.807, 0.9268], ["O", 0.1208, 0.7379, 0.7669], ["O", 0.3069, 0.8462, 0.834], ["O", 0.8179, 0.6487, 0.6426]]}, "structure_after_r2scan": {"lattice_angstrom": [[9.228, 5.328, 0.0], [-9.228, 5.328, 0.0], [0.0, 0.0, 45.194]], "sites_fractional": [["Si", 0.0033, 0.4995, 0.6049], ["Si", 0.165, 0.8272, 0.6077], ["Si", 0.0033, 0.9987, 0.6092], ["Si", 0.1706, 0.3367, 0.6036], ["Si", 0.3396, 0.6655, 0.6087], ["Si", 0.3268, 0.1635, 0.6053], ["Si", 0.5012, 0.4976, 0.6066], ["Si", 0.6691, 0.8362, 0.6073], ["Si", 0.4968, 0.0015, 0.6056], ["Si", 0.6629, 0.3244, 0.6041], ["Si", 0.8313, 0.6626, 0.606], ["Si", 0.841, 0.1768, 0.6072], ["C", 0.1711, 0.6653, 0.5931], ["C", 0.329, 0.9977, 0.5924], ["C", 0.1637, 0.1647, 0.5918], ["C", 0.3393, 0.5028, 0.5918], ["C", 0.5008, 0.8346, 0.5933], ["C", 0.4981, 0.3294, 0.5923], ["C", 0.6669, 0.6674, 0.5929], ["C", 0.8378, 0.0044, 0.595], ["C", 0.6688, 0.1635, 0.5918], ["C", 0.8317, 0.4956, 0.5926], ["C", 0.9992, 0.8305, 0.5934], ["C", 0.0025, 0.3351, 0.5909], ["Si", 0.1682, 0.6665, 0.5512], ["Si", 0.3318, 0.999, 0.5508], ["Si", 0.1654, 0.1653, 0.5505], ["Si", 0.335, 0.5015, 0.5506], ["Si", 0.4996, 0.833, 0.5512], ["Si", 0.4991, 0.3325, 0.5505], ["Si", 0.6663, 0.667, 0.5511], ["Si", 0.8347, 0.0013, 0.5518], ["Si", 0.6674, 0.1657, 0.5504], ["Si", 0.833, 0.4992, 0.5506], ["Si", 1.0, 0.8332, 0.5514], ["Si", 0.0, 0.3333, 0.55], ["C", 0.1667, 0.5, 0.5369], ["C", 0.3333, 0.8333, 0.5369], ["C", 0.1667, 1.0, 0.5369], ["C", 0.3333, 0.3333, 0.5369], ["C", 0.5, 0.6667, 0.5369], ["C", 0.5, 0.1667, 0.5369], ["C", 0.6667, 0.5, 0.5369], ["C", 0.8333, 0.8333, 0.5369], ["C", 0.6667, 1.0, 0.5369], ["C", 0.8333, 0.3333, 0.5369], ["C", 0.0, 0.6667, 0.5369], ["C", 0.0, 0.1667, 0.5369], ["Si", 0.1667, 0.5, 0.4949], ["Si", 0.3333, 0.8333, 0.4949], ["Si", 0.1667, 1.0, 0.4949], ["Si", 0.3333, 0.3333, 0.4949], ["Si", 0.5, 0.6667, 0.4949], ["Si", 0.5, 0.1667, 0.4949], ["Si", 0.6667, 0.5, 0.4949], ["Si", 0.8333, 0.8333, 0.4949], ["Si", 0.6667, 1.0, 0.4949], ["Si", 0.8333, 0.3333, 0.4949], ["Si", 0.0, 0.6667, 0.4949], ["Si", 0.0, 0.1667, 0.4949], ["C", 0.1667, 0.6667, 0.481], ["C", 0.3333, 0.0, 0.481], ["C", 0.1667, 0.1667, 0.481], ["C", 0.3333, 0.5, 0.481], ["C", 0.5, 0.8333, 0.481], ["C", 0.5, 0.3333, 0.481], ["C", 0.6667, 0.6667, 0.481], ["C", 0.8333, 0.0, 0.481], ["C", 0.6667, 0.1667, 0.481], ["C", 0.8333, 0.5, 0.481], ["C", 0.0, 0.8333, 0.481], ["C", 0.0, 0.3333, 0.481], ["Si", 0.1667, 0.6667, 0.4392], ["Si", 0.3333, 0.0, 0.4392], ["Si", 0.1667, 0.1667, 0.4392], ["Si", 0.3333, 0.5, 0.4392], ["Si", 0.5, 0.8333, 0.4392], ["Si", 0.5, 0.3333, 0.4392], ["Si", 0.6667, 0.6667, 0.4392], ["Si", 0.8333, 0.0, 0.4392], ["Si", 0.6667, 0.1667, 0.4392], ["Si", 0.8333, 0.5, 0.4392], ["Si", 0.0, 0.8333, 0.4392], ["Si", 0.0, 0.3333, 0.4392], ["C", 1.0, 0.5, 0.4254], ["C", 0.1667, 0.8333, 0.4254], ["C", 0.0, 0.0, 0.4254], ["C", 0.1667, 0.3333, 0.4254], ["C", 0.3333, 0.6667, 0.4254], ["C", 0.3333, 0.1667, 0.4254], ["C", 0.5, 0.5, 0.4254], ["C", 0.6667, 0.8333, 0.4254], ["C", 0.5, 1.0, 0.4254], ["C", 0.6667, 0.3333, 0.4254], ["C", 0.8333, 0.6667, 0.4254], ["C", 0.8333, 0.1667, 0.4254], ["Si", 1.0, 0.5, 0.3835], ["Si", 0.1667, 0.8333, 0.3835], ["Si", 0.0, 0.0, 0.3835], ["Si", 0.1667, 0.3333, 0.3835], ["Si", 0.3333, 0.6667, 0.3835], ["Si", 0.3333, 0.1667, 0.3835], ["Si", 0.5, 0.5, 0.3835], ["Si", 0.6667, 0.8333, 0.3835], ["Si", 0.5, 1.0, 0.3835], ["Si", 0.6667, 0.3333, 0.3835], ["Si", 0.8333, 0.6667, 0.3835], ["Si", 0.8333, 0.1667, 0.3835], ["C", 0.1667, 0.6667, 0.3696], ["C", 0.3333, 0.0, 0.3696], ["C", 0.1667, 0.1667, 0.3696], ["C", 0.3333, 0.5, 0.3696], ["C", 0.5, 0.8333, 0.3696], ["C", 0.5, 0.3333, 0.3696], ["C", 0.6667, 0.6667, 0.3696], ["C", 0.8333, 0.0, 0.3696], ["C", 0.6667, 0.1667, 0.3696], ["C", 0.8333, 0.5, 0.3696], ["C", 0.0, 0.8333, 0.3696], ["C", 0.0, 0.3333, 0.3696], ["H", 0.1667, 0.6667, 0.3459], ["H", 0.3333, 0.0, 0.3459], ["H", 0.1667, 0.1667, 0.3459], ["H", 0.3333, 0.5, 0.3459], ["H", 0.5, 0.8333, 0.3459], ["H", 0.5, 0.3333, 0.3459], ["H", 0.6667, 0.6667, 0.3459], ["H", 0.8333, 0.0, 0.3459], ["H", 0.6667, 0.1667, 0.3459], ["H", 0.8333, 0.5, 0.3459], ["H", 0.0, 0.8333, 0.3459], ["H", 0.0, 0.3333, 0.3459], ["Si", 0.9934, 0.4964, 0.9998], ["Si", 0.1662, 0.8349, 0.9976], ["Si", 0.9962, 0.0045, 0.9977], ["Si", 0.1661, 0.3325, 0.0068], ["Si", 0.3331, 0.6661, 0.9979], ["Si", 0.335, 0.1692, 0.001], ["Si", 0.5021, 0.5014, 0.9998], ["Si", 0.6709, 0.838, 0.0013], ["Si", 0.4979, 0.0043, 0.9984], ["Si", 0.666, 0.3363, 0.001], ["Si", 0.8316, 0.665, 0.9994], ["Si", 0.8281, 0.1628, 0.0022], ["C", 0.1655, 0.6661, 0.0116], ["C", 0.3305, 0.9987, 0.0137], ["C", 0.1656, 0.1657, 0.0139], ["C", 0.3332, 0.5011, 0.0134], ["C", 0.4993, 0.8348, 0.0119], ["C", 0.5003, 0.3358, 0.0148], ["C", 0.6671, 0.6693, 0.0142], ["C", 0.8332, 0.0012, 0.0159], ["C", 0.6649, 0.1685, 0.0142], ["C", 0.8322, 0.501, 0.0148], ["C", 0.0, 0.836, 0.0115], ["C", 0.9984, 0.3317, 0.014], ["Si", 0.1665, 0.6673, 0.0546], ["Si", 0.3328, 0.9992, 0.0552], ["Si", 0.1661, 0.1655, 0.0563], ["Si", 0.3338, 0.5006, 0.0561], ["Si", 0.4996, 0.834, 0.0548], ["Si", 0.5008, 0.3341, 0.0559], ["Si", 0.6673, 0.6671, 0.0556], ["Si", 0.8331, 0.9994, 0.0564], ["Si", 0.6655, 0.1664, 0.0558], ["Si", 0.8329, 0.5006, 0.0559], ["Si", 0.9999, 0.8339, 0.0545], ["Si", 0.9994, 0.3329, 0.0565], ["C", 0.1667, 0.5, 0.0695], ["C", 0.3333, 0.8333, 0.0695], ["C", 0.1667, 1.0, 0.0695], ["C", 0.3333, 0.3333, 0.0695], ["C", 0.5, 0.6667, 0.0695], ["C", 0.5, 0.1667, 0.0695], ["C", 0.6667, 0.5, 0.0695], ["C", 0.8333, 0.8333, 0.0695], ["C", 0.6667, 1.0, 0.0695], ["C", 0.8333, 0.3333, 0.0695], ["C", 0.0, 0.6667, 0.0695], ["C", 0.0, 0.1667, 0.0695], ["Si", 0.1667, 0.5, 0.1114], ["Si", 0.3333, 0.8333, 0.1114], ["Si", 0.1667, 1.0, 0.1114], ["Si", 0.3333, 0.3333, 0.1114], ["Si", 0.5, 0.6667, 0.1114], ["Si", 0.5, 0.1667, 0.1114], ["Si", 0.6667, 0.5, 0.1114], ["Si", 0.8333, 0.8333, 0.1114], ["Si", 0.6667, 1.0, 0.1114], ["Si", 0.8333, 0.3333, 0.1114], ["Si", 0.0, 0.6667, 0.1114], ["Si", 0.0, 0.1667, 0.1114], ["C", 0.1667, 0.6667, 0.1254], ["C", 0.3333, 0.0, 0.1254], ["C", 0.1667, 0.1667, 0.1254], ["C", 0.3333, 0.5, 0.1254], ["C", 0.5, 0.8333, 0.1254], ["C", 0.5, 0.3333, 0.1254], ["C", 0.6667, 0.6667, 0.1254], ["C", 0.8333, 0.0, 0.1254], ["C", 0.6667, 0.1667, 0.1254], ["C", 0.8333, 0.5, 0.1254], ["C", 0.0, 0.8333, 0.1254], ["C", 0.0, 0.3333, 0.1254], ["Si", 0.1667, 0.6667, 0.1671], ["Si", 0.3333, 0.0, 0.1671], ["Si", 0.1667, 0.1667, 0.1671], ["Si", 0.3333, 0.5, 0.1671], ["Si", 0.5, 0.8333, 0.1671], ["Si", 0.5, 0.3333, 0.1671], ["Si", 0.6667, 0.6667, 0.1671], ["Si", 0.8333, 0.0, 0.1671], ["Si", 0.6667, 0.1667, 0.1671], ["Si", 0.8333, 0.5, 0.1671], ["Si", 0.0, 0.8333, 0.1671], ["Si", 0.0, 0.3333, 0.1671], ["C", 1.0, 0.5, 0.1809], ["C", 0.1667, 0.8333, 0.1809], ["C", 0.0, 0.0, 0.1809], ["C", 0.1667, 0.3333, 0.1809], ["C", 0.3333, 0.6667, 0.1809], ["C", 0.3333, 0.1667, 0.1809], ["C", 0.5, 0.5, 0.1809], ["C", 0.6667, 0.8333, 0.1809], ["C", 0.5, 1.0, 0.1809], ["C", 0.6667, 0.3333, 0.1809], ["C", 0.8333, 0.6667, 0.1809], ["C", 0.8333, 0.1667, 0.1809], ["Si", 1.0, 0.5, 0.2228], ["Si", 0.1667, 0.8333, 0.2228], ["Si", 0.0, 0.0, 0.2228], ["Si", 0.1667, 0.3333, 0.2228], ["Si", 0.3333, 0.6667, 0.2228], ["Si", 0.3333, 0.1667, 0.2228], ["Si", 0.5, 0.5, 0.2228], ["Si", 0.6667, 0.8333, 0.2228], ["Si", 0.5, 1.0, 0.2228], ["Si", 0.6667, 0.3333, 0.2228], ["Si", 0.8333, 0.6667, 0.2228], ["Si", 0.8333, 0.1667, 0.2228], ["C", 0.1667, 0.6667, 0.2368], ["C", 0.3333, 0.0, 0.2368], ["C", 0.1667, 0.1667, 0.2368], ["C", 0.3333, 0.5, 0.2368], ["C", 0.5, 0.8333, 0.2368], ["C", 0.5, 0.3333, 0.2368], ["C", 0.6667, 0.6667, 0.2368], ["C", 0.8333, 0.0, 0.2368], ["C", 0.6667, 0.1667, 0.2368], ["C", 0.8333, 0.5, 0.2368], ["C", 0.0, 0.8333, 0.2368], ["C", 0.0, 0.3333, 0.2368], ["H", 0.1667, 0.6667, 0.2605], ["H", 0.3333, 0.0, 0.2605], ["H", 0.1667, 0.1667, 0.2605], ["H", 0.3333, 0.5, 0.2605], ["H", 0.5, 0.8333, 0.2605], ["H", 0.5, 0.3333, 0.2605], ["H", 0.6667, 0.6667, 0.2605], ["H", 0.8333, 0.0, 0.2605], ["H", 0.6667, 0.1667, 0.2605], ["H", 0.8333, 0.5, 0.2605], ["H", 0.0, 0.8333, 0.2605], ["H", 0.0, 0.3333, 0.2605], ["Hf", 0.2704, 0.4294, 0.6766], ["O", 0.3649, 0.6713, 0.6453], ["O", 0.6663, 0.2494, 0.9109], ["O", 0.9591, 0.1791, 0.7993], ["Hf", 0.6625, 0.6577, 0.9364], ["O", 0.3926, 0.8151, 0.7517], ["O", 0.79, 0.8825, 0.7588], ["Hf", 0.6592, 0.1951, 0.868], ["Hf", 0.2204, 0.6845, 0.727], ["O", 0.5453, 0.1039, 0.8152], ["O", 0.3439, 0.1794, 0.9658], ["O", 0.1881, 0.2126, 0.6844], ["O", 0.8589, 0.2239, 0.6436], ["O", 0.0828, 0.7193, 0.6975], ["O", 0.807, 0.1702, 0.8443], ["N", 0.1715, 0.1286, 0.8691], ["P", 0.9293, 0.3666, 0.6645], ["O", 0.5578, 0.9614, 0.8765], ["O", 0.5326, 0.5829, 0.751], ["O", 0.8109, 0.1378, 0.966], ["O", 0.1118, 0.5908, 0.8732], ["O", 0.6706, 0.8454, 0.6434], ["O", 0.3061, 0.1593, 0.6419], ["N", 0.1504, 0.8017, 0.6448], ["O", 0.2822, 0.5661, 0.7097], ["O", 0.0905, 0.3488, 0.8693], ["Hf", 0.9963, 0.8886, 0.8779], ["O", 0.9605, 0.4613, 0.9655], ["P", 0.9766, 0.7056, 0.772], ["O", 0.1681, 0.4758, 0.7669], ["O", 0.0825, 0.8887, 0.8287], ["O", 0.7608, 0.6273, 0.695], ["O", 0.6827, 0.5104, 0.9115], ["P", 0.2081, 0.8477, 0.6768], ["Hf", 0.713, 0.4378, 0.7722], ["O", 0.7746, 0.298, 0.776], ["Hf", 0.1521, 0.2705, 0.7735], ["O", 0.6597, 0.3359, 0.9642], ["P", 0.1023, 0.4631, 0.8918], ["O", 0.1739, 0.8399, 0.9609], ["O", 0.1806, 0.3533, 0.6384], ["Hf", 0.67, 0.5409, 0.8673], ["N", 0.4901, 0.0121, 0.6434], ["Hf", 0.934, 0.7805, 0.6766], ["N", 0.5157, 0.7106, 0.9167], ["O", 0.4309, 0.3453, 0.8571], ["O", 0.3288, 0.3318, 0.7489], ["Hf", 0.9462, 0.5551, 0.8429], ["O", 0.7034, 0.8601, 0.9642], ["O", 0.6219, 0.6949, 0.8577], ["Hf", 0.6786, 0.8617, 0.8834], ["Hf", 0.754, 0.1379, 0.801], ["Hf", 0.0372, 0.1801, 0.8436], ["N", 0.4183, 0.1134, 0.8652], ["Hf", 0.4917, 0.1818, 0.9391], ["O", 0.8624, 0.6261, 0.7486], ["P", 0.3376, 0.2048, 0.8775], ["O", 0.798, 0.0265, 0.9187], ["O", 0.0055, 0.4927, 0.6413], ["N", 0.9817, 0.0297, 0.9611], ["N", 0.02, 0.8806, 0.7733], ["O", 0.6512, 0.0882, 0.684], ["Hf", 0.4043, 0.8821, 0.7971], ["O", 0.9469, 0.3887, 0.9058], ["Hf", 0.532, 0.8619, 0.6696], ["P", 0.471, 0.4379, 0.7327], ["O", 0.5808, 0.3832, 0.7383], ["P", 0.5757, 0.1509, 0.665], ["O", 0.3375, 0.6512, 0.9621], ["O", 0.4956, 0.0247, 0.9628], ["O", 0.2261, 0.4002, 0.8129], ["O", 0.8152, 0.6449, 0.9638], ["N", 0.4572, 0.4507, 0.6986], ["P", 0.1404, 0.9785, 0.801], ["O", 0.0315, 0.1015, 0.7475], ["N", 0.1967, 0.9836, 0.6873], ["O", 0.3368, 0.8388, 0.6918], ["O", 0.3599, 0.6663, 0.7995], ["O", 0.5532, 0.3797, 0.8], ["N", 0.2301, 0.5062, 0.9143], ["O", 0.8156, 0.8042, 0.9069], ["O", 0.5941, 0.8281, 0.7086], ["P", 0.8381, 0.0202, 0.9501], ["O", 0.5102, 0.5159, 0.9646], ["P", 0.9413, 0.9378, 0.7468], ["O", 0.3839, 0.2441, 0.9098], ["Hf", 0.8382, 0.457, 0.9317], ["O", 0.2912, 0.9951, 0.7914], ["N", 0.8879, 0.6811, 0.8628], ["P", 0.2131, 0.5277, 0.7999], ["O", 0.044, 0.3703, 0.6848], ["O", 0.6439, 0.295, 0.6408], ["N", 0.0221, 0.9925, 0.6476], ["O", 0.821, 0.3911, 0.6812], ["O", 0.5037, 0.4839, 0.6427], ["Hf", 0.4214, 0.2035, 0.8201], ["Hf", 0.5741, 0.7872, 0.7494], ["O", 0.8953, 0.6162, 0.8001], ["P", 0.1756, 0.09, 0.665], ["N", 0.1895, 0.1451, 0.8054], ["Hf", 0.6279, 0.453, 0.6737], ["O", 0.0914, 0.5369, 0.8146], ["O", 0.8845, 0.9832, 0.8599], ["O", 0.9425, 0.8834, 0.7167], ["N", 0.1762, 0.9061, 0.9025], ["O", 0.014, 0.6554, 0.9245], ["N", 0.3076, 0.7827, 0.9186], ["N", 0.737, 0.3968, 0.8499], ["O", 0.6126, 0.9344, 0.7869], ["Hf", 0.3411, 0.8908, 0.8754], ["O", 0.5153, 0.2225, 0.6849], ["P", 0.352, 0.6593, 0.9264], ["P", 0.1624, 0.792, 0.9269], ["O", 0.1178, 0.7082, 0.7663], ["O", 0.3093, 0.8236, 0.8355], ["O", 0.8203, 0.6464, 0.642]]}, "definitions": "The barrier for holes is the channel's valence edge less the insulator's, and that for electrons is the insulator's conduction edge less the channel's. By our own rule, the glass's valence edge passes over one filled level for every 20 anions, which in oxides usually puts it 0.2 to 0.7 eV under the highest, and with nitrogen can put it further. Its conduction edge passes over up to as many empty levels that are spread over fewer than ten atoms.", "run_times": ["r²SCAN and HSE06 on the channel's crystal (8 atoms): 8 s on 16 vCPUs (Intel Xeon).", "melt, quench and vibrations of the glass with PET-MAD, 6 runs (105 atoms): 965 to 1,811 s each on 4 vCPUs (AMD EPYC, Intel Xeon).", "r²SCAN relaxation of the glass in the DFT code, 6 runs (105 atoms): 130 to 598 s each on 16 vCPUs (AMD EPYC, Intel Xeon).", "levels of the glass in the DFT code, once with HSE06 and twice with dielectric-dependent PBE0, 6 runs (105 atoms): 402 to 1,200 s each on 16 vCPUs (AMD EPYC, Intel Xeon).", "melt and quench of the insulator on the channel with PET-MAD, 10 runs (284 atoms): 793 to 1,548 s each on 16 vCPUs (AMD EPYC, Intel Xeon).", "r²SCAN relaxation of the stack in the DFT code, 10 runs (380 atoms): 249 to 449 s each on 16 vCPUs (AMD EPYC, Intel Xeon)."]}